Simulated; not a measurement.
{"formula": "Ag2MgSiSe4", "space_group": "I-42m", "property": "Pockels effect", "method": {"name": "r²SCAN perturbation theory for χ⁽²⁾, the Raman tensors and the Born charges, and r²SCAN+rVV10 finite displacements for the vibrations at Γ, in a clamped cell at 0 K and at low optical frequency", "program": "The DFT code, with our own scripts for combining those by Veithen, Gonze and Ghosez's formula", "known_error": "In our tests on three crystals whose gaps in r²SCAN are under 1.5 eV, CdSe's r was 0.9 times the measured one, GaAs's 1.4 times, and CuCl's had the wrong sign."}, "notes": ["r is in Voigt's notation, with x, y and z along a, b and c. Symmetry gives the entries that aren't listed, and all change sign in the inverted crystal.", "Each largest value is over all polarisations of the light and directions of the field. The field's sense, which isn't given, is the one that makes r positive, and its parts' signs follow that.", "A field E changes the refractive index n by −n³rE/2.", "The remaining notes are on the crystal's structure and ground state.", "r²SCAN+rVV10 puts Cu's and Ag's filled d levels too high, so such a compound's gap is typically 0.6 to 1.1 eV too narrow, and can close."], "values": {"largest_r_pm_per_V": 1.94, "largest_n3r_pm_per_V": 30.8, "largest_n3r_over_the_permittivity_along_the_field_pm_per_V": 3.6, "of_the_largest_r": {"light_polarised": "at θ = 50° from z and φ = 45° from x", "field": "at θ = 66° from z and φ = 45° from x", "electrons_part_pm_per_V": 1.13, "ions_part_pm_per_V": 0.81, "clamped_permittivity_along_the_field": 8.54, "vibrations_that_give_most": [{"frequency_cm-1": 170, "part_pm_per_V": 0.36, "kinetic_energy": "80% on Se and 16% on Ag"}, {"frequency_cm-1": 142, "part_pm_per_V": 0.27, "kinetic_energy": "66% on Se and 31% on Ag"}, {"frequency_cm-1": 35, "part_pm_per_V": 0.17, "kinetic_energy": "47% on Se, 41% on Ag and 10% on Mg"}]}, "r_pm_per_V": {"r41": 1.79, "r63": 1.37}, "electrons_parts_pm_per_V": {"r41": 0.97, "r63": 1.08}, "ions_parts_pm_per_V": {"r41": 0.82, "r63": 0.29}, "refractive_indices_for_light_polarised": {"across c": 2.454, "along c": 2.595}}, "structure": {"cell": {"a": 5.743, "c": 12.034}, "sites": [["Ag", "4d", 0, 0.5, 0.25], ["Mg", "2a", 0, 0, 0], ["Si", "2b", 0, 0, 0.5], ["Se", "8i", 0.2267, 0.2267, 0.3874]], "relaxed_in": "r²SCAN+rVV10", "starting_structure": "a calculated one, made by putting other elements into a structure from the Materials Project or the Crystallography Open Database and relaxing it with the learned potential PET-OMat"}, "ground_state": {"method": "r²SCAN+rVV10", "program": "dft", "energy_above_hull_meV_per_atom": 55, "magnetic_order": "none"}, "notes_on_the_results": {"notes": ["The electrons' response keeps r²SCAN's own gap, which is about 1.3 eV on its k-mesh, though a mesh can miss the band edges. The cell is clamped, as above its acoustic resonances, so the part that a piezoelectric strain adds is left out.", "The product n³r is largest for about the same light and field as r.", "The ratio of n³r to the clamped permittivity along the field is largest for about the same light and field as r."]}, "run_times": {"this_property": ["r²SCAN DFPT Raman tensors and χ⁽²⁾ with their ground state (8 atoms, 4×4×4 k-mesh, 9×9×9 k-mesh for the density and further k-points of its own for the field's response): 3.5 min on 16 vCPUs (AMD EPYC).", "r²SCAN+rVV10 finite-difference Γ-point phonons with their ground state (8 atoms, 147 k-points): 63 s on 16 vCPUs (AMD EPYC).", "r²SCAN DFPT permittivity and Born charges with their ground state (8 atoms, 147 k-points, further k-points of its own for the field's response): 32 s on 16 vCPUs (AMD EPYC).", "Together these used 81 vCPU-minutes."]}}